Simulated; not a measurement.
{"formula": "RhAu2Zn2", "space_group": "Cmmm", "property": "optical response and colour of a metal", "method": {"name": "r²SCAN", "program": "dft", "known_error": "In our tests on 21 metals, its reflectance near 633 nm missed the measured one by 4 percentage points in the median, but by 19 to 28 in copper, TiN and AuAl₂, and in an earlier test by 38 in VN."}, "notes": ["The spectrum is that of independent particles, without local fields or spin–orbit coupling. The free electrons' damping isn't calculated, but taken as 0.1 eV. The transitions between bands are smeared by 0.1 eV, and their lifetimes, which would smooth peaks and dips, are left out.", "A reflectance is a flat surface's at normal incidence, and the colour is that of its mirror reflection in daylight. They and ε are means over polarisations. The film is free-standing and has that mean ε, and the sunlight is AM1.5G. The sphere is far smaller than the wavelength, and a value for a range is a mean over photon energy.", "r²SCAN puts the filled d bands of Au too high, so any transitions from them begin too low, in a true metal by some tenths of an eV.", "The lowest plasmon is taken as the first energy at which ε₁ rises through zero with an ε₂ under 2, or under 5 if that zero is sharp."], "values": {"unscreened_plasma_energy_of_free_electrons_eV": 5.87, "least_unscreened_plasma_energy_over_polarisations_eV": 5.47, "polarisation_of_plasmon_and_onset": "along a", "lowest_plasmon_eV": null, "interband_onset_eV": null, "reflectance_percent": {"450 nm": 50, "550 nm": 59, "633 nm": 66, "650 nm": 67}, "permittivity_at_633_nm": {"ε1": -10, "ε2": 15}, "interband_ε2": {"0.5 eV": 41, "0.75 eV": 38, "1 eV": 40, "1.25 eV": 30, "1.5 eV": 27, "2 eV": 14, "3 eV": 9.2, "5 eV": 6.7}, "plasmonic_quality_−ε1/ε2_at_633_nm": 0.65, "colour_CIELAB": {"L*": 82, "a*": 2, "b*": 9, "C*": 9}, "sunlight_absorbed_by_an_opaque_piece_percent": 34, "daylight_through_a_10_nm_film_percent": 31, "width_of_hyperbolic_range_eV": 0.0, "absorption_of_a_small_sphere_in_water_um2_per_um3": {"400 to 700 nm": 22, "700 to 1350 nm": 4.2}, "mean_interband_ε2_from_800_to_2500_nm": 35}, "structure": {"cell": {"a": 3.052, "b": 16.663, "c": 3.05}, "sites": [["Rh", "2a", 0, 0, 0], ["Au", "4i", 0, 0.1798, 0], ["Zn", "4j", 0, 0.4151, 0.5]], "relaxed_in": "r²SCAN", "starting_structure": "a calculated one from the Alexandria database"}, "ground_state": {"method": "r²SCAN", "program": "dft", "energy_above_hull_meV_per_atom": 26, "magnetic_order": "none"}, "notes_on_the_results": {"notes": ["The free electrons' plasma energy is 5.87 eV (6.2 along a, 5.9 along b and 5.5 along c). The plasmon is given for light polarised along a, where the crystal conducts best. That polarisation's ε₁ first rises through zero at 3.15 eV, but with an ε₂ of 7.2 that is too damped to count as a plasmon. That polarisation has no plasmon up to 24 eV.", "For light polarised along a, the ε₂ of the transitions between bands is already over 1 at 0.3 eV, the lowest energy that is looked at, so no onset is given.", "The absorption of a small sphere of it in water has no strong, clear peak between 0.5 and 5 eV, but rises to 65 μm² per μm³ by 5 eV. The sphere's plasmon needs ε₁ near −3.5 and a small ε₂.", "From 3.16 eV to 4.13 eV, ε₁ is negative for one polarisation and positive for another, and that is the widest of several such stretches. But to count as hyperbolic it has to be larger in size than ε₂ in both, and no such range is 0.05 eV wide. Within that stretch it comes nearest at 3.56 eV, where ε is 2.1 + 8.0i along a, −2.6 + 10i along b and −2.4 + 7.5i along c."]}, "run_times": {"this_property": ["r²SCAN single point with independent-particle optics (5 atoms, 800 k-points, 71 bands, k·p interpolation between the k-points): 75 s on 4 vCPUs (AMD EPYC)."]}}